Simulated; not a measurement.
{"formula": "K3La2AcS6", "space_group": "C2/m", "property": "refractive index and optical absorption", "method": {"name": "r²SCAN+rVV10 by independent particles, moved to HSE06's gap, without excitons, local fields, phonons or spin–orbit coupling", "program": "dft", "known_error": "In our tests on 54 crystals with direct gaps over 1.2 eV, it missed the refractive index measured below the gap by 3% on average, while Abbe numbers were about a quarter too high, and absorption near the edge was often only half the measured."}, "notes": ["r²SCAN+rVV10 misplaces the f levels of La, so the transitions from or to them are unreliable.", "The onsets share the error of HSE06's gap. In our tests on 150 semiconductors to which it gave 1 to 4 eV, HSE06 missed the measured gap by 0.3 eV on average, and was up to about 1 eV too narrow in ionic ones.", "Coordinates of k are in the reciprocal axes of the conventional cell.", "The remaining notes are on the crystal's structure and ground state.", "The gap in r²SCAN+rVV10 is typically 20 to 30% too narrow, by our tests."], "structure": {"cell": {"a": 7.482, "b": 12.961, "c": 7.681, "beta": 108.96}, "sites": [["K", "2a", 0, 0, 0], ["K", "4g", 0, 0.3335, 0], ["La", "4h", 0, 0.1667, 0.5], ["Ac", "2d", 0, 0.5, 0.5], ["S", "4i", 0.2309, 0, 0.7144], ["S", "8j", 0.2416, 0.3297, 0.7137]], "relaxed_in": "r²SCAN+rVV10", "starting_structure": "a calculated one from the Alexandria database"}, "values": {"refractive_index_at_long_wavelengths": 2.11, "electronic_permittivity": 4.47, "refractive_index_at_589_nm": 2.21, "refractive_index_at_589_nm_by_polarisation": {"perpendicular to the ab plane": 2.12, "along b": 2.25, "along a": 2.25}, "birefringence_at_long_wavelengths": 0.109, "birefringence_at_589_nm": 0.133, "abbe_number": 16, "onset_of_direct_absorption_at_1_per_μm_eV": 3.79, "onset_above_band_gap_eV": 0.21, "onset_of_direct_absorption_at_10_per_μm_eV": 3.91, "direct_absorption_at_589_nm_per_μm": 0, "efficiency_of_an_ideal_solar_cell_0.5_μm_thick_by_direct_absorption_percent": 0.3}, "ground_state": {"method": "r²SCAN+rVV10", "program": "dft", "energy_above_hull_meV_per_atom": 2, "magnetic_order": "none"}, "notes_on_the_results": {"notes": ["Every transition is moved up by 0.58 eV, which makes the least direct gap 3.70 eV, as in HSE06. The band gap in HSE06 is 3.58 eV, and without phonons nothing is absorbed between the two.", "The transition across r²SCAN+rVV10's least direct gap, at the zone-boundary point k = (0.5, 0.5, −0.5), is forbidden or nearly so: its Kane energy 2|p|²/m is under 0.01 eV. The first transition at that point whose mean Kane energy is 1 eV or more lies 0.12 eV higher.", "The polarisations' onsets lie close together: their spread, from where one reaches 1 per μm to where all do, is 0.06 eV.", "Up to 11 eV, the mean ε₂, smoothed by 0.1 eV, has peaks of 4.6 at 4.6 eV, 5.2 at 5.3 eV and 7.3 at 7.3 eV.", "Spin–orbit coupling, which is left out, narrows the band gap by 0.07 eV, but hardly changes the least direct one."]}, "run_times": {"this_property": ["HSE06 single point with band energies (12 atoms, 3×3×3 k-mesh, bands at 5 k-points): 21 s on 16 vCPUs (AMD EPYC).", "r²SCAN+rVV10 single point with independent-particle optics, 2 runs (12 atoms, 60 k-points): 47 s (1 k-point for the optics, 63 empty bands) and 13 min (99 empty bands, k·p interpolation between the k-points) on 4 vCPUs (AMD EPYC).", "Together these used 60 vCPU-minutes."]}}